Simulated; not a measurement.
{"formula": "FeV3Sb2(PO4)6", "space_group": "P1", "property": "band gap", "method": {"name": "HSE06, without phonons or spin–orbit coupling, but for the values that name the coupling", "program": "dft", "known_error": "In our tests on 44 magnetic insulators of 3d metals, HSE06 missed the measured gap, mostly an edge of absorption, by 0.7 eV on average, and was usually too wide."}, "notes": ["HSE06 can hold up moments and open a false gap in a compound that is really a metal, as many with one d electron or a mixed valence are.", "That is with the moments along c, and is only an estimate, since a magnet's band edges may be other states in the two methods.", "Coordinates of k are in the reciprocal axes of the conventional cell.", "The remaining notes are on the crystal's structure and ground state.", "r²SCAN+U can choose the wrong magnetic order, or give one to a crystal that really has none.", "With a U, an order of the d orbitals can distort a crystal far more than it really does."], "caution": "The crystal's structure or ground state is in some doubt; see the notes after the results.", "structure": {"cell": {"a": 8.574, "b": 8.591, "c": 8.87, "alpha": 61.44, "beta": 89.93, "gamma": 60.08}, "sites": [["Fe", "1a", 0, 0, 0], ["V", "1a", 0.2992, 0.3997, 0.9023], ["V", "1a", 0.5074, 0.9882, 0.5132], ["V", "1a", 0.8011, 0.3997, 0.4021], ["Sb", "1a", 0.1349, 0.7271, 0.4128], ["Sb", "1a", 0.6375, 0.7244, 0.9197], ["P", "1a", 0.1182, 0.4772, 0.219], ["P", "1a", 0.1966, 0.8985, 0.7177], ["P", "1a", 0.4049, 0.8992, 0.2168], ["P", "1a", 0.616, 0.1887, 0.7178], ["P", "1a", 0.6955, 0.1875, 0.219], ["P", "1a", 0.9058, 0.4771, 0.7206], ["O", "1a", 0.0431, 0.104, 0.5484], ["O", "1a", 0.0721, 0.4961, 0.7283], ["O", "1a", 0.0946, 0.6766, 0.2143], ["O", "1a", 0.1463, 0.501, 0.0427], ["O", "1a", 0.1762, 0.8887, 0.8925], ["O", "1a", 0.2262, 0.7054, 0.7252], ["O", "1a", 0.2262, 0.8844, 0.2164], ["O", "1a", 0.2836, 0.283, 0.3867], ["O", "1a", 0.3536, 0.1029, 0.0453], ["O", "1a", 0.3912, 0.8814, 0.7138], ["O", "1a", 0.432, 0.3454, 0.7277], ["O", "1a", 0.4438, 0.8878, 0.3906], ["O", "1a", 0.5409, 0.3073, 0.0478], ["O", "1a", 0.5664, 0.7046, 0.2233], ["O", "1a", 0.5918, 0.0181, 0.7133], ["O", "1a", 0.6513, 0.3073, 0.5459], ["O", "1a", 0.6737, 0.0468, 0.3934], ["O", "1a", 0.7263, 0.344, 0.2263], ["O", "1a", 0.7322, 0.6738, 0.7192], ["O", "1a", 0.7809, 0.0454, 0.8902], ["O", "1a", 0.8507, 0.4979, 0.5471], ["O", "1a", 0.8882, 0.0149, 0.2139], ["O", "1a", 0.9305, 0.4995, 0.2281], ["O", "1a", 0.9354, 0.2824, 0.8918]], "relaxed_in": "r²SCAN+U (U = 2.5 eV on Fe and 1 eV on V)", "starting_structure": "a calculated one from the Materials Project"}, "values": {"band_gap_eV": 2.37, "gap_type": "direct", "valence_top_at": "zone-boundary point k = (0.5, 0, −0.5)", "conduction_bottom_at": "zone-boundary point k = (0.5, 0, −0.5)", "least_direct_gap_eV": 2.37, "band_gap_with_spin_orbit_eV": 2.36, "sizes_of_the_largest_moments_within_atomic_spheres_μB": {"Fe": 3.97, "V": 1.56, "O": 0.11}}, "ground_state": {"method": "r²SCAN+U", "program": "dft", "energy_above_hull_meV_per_atom": 50, "band_gap_eV": 1.15, "band_gap_with_spin_orbit_eV": 1.14, "magnetic_order": "ferrimagnetic", "kind_of_order_is_decided_in_this_method": false}, "notes_on_the_results": {"notes": ["Both edges belong to the minority spin.", "The conduction bands are as low at the zone-boundary point k = (0.5, 0.5, 0.5), to within 0.01 eV.", "The gap with spin–orbit coupling is HSE06's, less the 0.01 eV that the coupling takes from the gap in r²SCAN+U on this structure.", "The remaining notes are on the crystal's structure and ground state.", "The crystal's relaxation began in space group R3 with 36 atoms in the primitive cell, and didn't keep that symmetry.", "The magnetic order is undecided, since the lowest states are too close to rank with confidence."]}, "run_times": {"this_property": ["HSE06 single point with band energies (36 atoms, 3×3×3 k-mesh, bands at 10 k-points, spin-polarised): 2.6 min on 32 vCPUs (AMD EPYC)."]}}